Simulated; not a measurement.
{"formula": "Bi3GaS6", "space_group": "Cmc2_1", "property": "point defect", "of": {"defect": "Ga vacancy"}, "method": {"name": "HSE06 supercell at one k-point, with the atoms held where r²SCAN+rVV10 left them after a search in PBEsol, and corrected for its size", "program": "VASP 6.6.1, with our DFT code for the band gap and the permittivities, and pydefect 0.10.1 for the correction"}, "notes": ["Charges from +3 to −3 were calculated, in a supercell of 60 atoms whose images lie 10.9 Å apart. There, at one mean-value k-point, away from Γ, VASP relaxed 44 defect structures with PBEsol, and then, with r²SCAN+rVV10, the best at each charge that the defect held. A relaxation stops, often at its first step in the second functional, once it is predicted to gain under 4 meV more in the first or 8 meV in the second, and that gain is counted. One that runs out of steps may have up to 50 meV left. The size correction (after Kumagai and Oba) uses a static permittivity of 40 to 90 by axis.", "At a charge of −1 or above, the vacancy's holes can bond the anions around it in many ways. So further starting structures brought those anions together, or moved one towards the empty site. The most promising new structures, if any, were also relaxed in r²SCAN+rVV10, and count where it finds them clearly lower. A still lower one isn't ruled out.", "Only the nearest neighbours are listed, so longer bonds may be left out.", "The remaining notes are on the crystal's structure and ground state.", "Without spin–orbit coupling, the gap in r²SCAN+rVV10 of a compound of Pb, Bi or Po can be far wider than the real one, as it is in PbTe and Bi₂Te₃.", "With spin–orbit coupling a gap in r²SCAN+rVV10 is usually too narrow, so it needn't be nearer the real one than the gap without."], "caution": "Some of these results are doubtful; see the notes after them.", "values": {"host_band_gap_eV": 2.14, "stable_charges": [3, 1, -1, -3], "further_charges_may_be_stable": true, "transition_levels": [{"charges": "+3/+1", "above_valence_band_eV": 1.08, "below_conduction_band_eV": 1.06}, {"charges": "+1/-1", "above_valence_band_eV": 1.18, "below_conduction_band_eV": 0.96}, {"charges": "-1/-3", "above_valence_band_eV": 1.37, "below_conduction_band_eV": 0.77}]}, "structure": {"cell": {"a": 10.984, "b": 13.597, "c": 6.538}, "sites": [["Bi", "4a", 0, 0.1019, 0], ["Bi", "8b", 0.1861, 0.3959, 0.0706], ["Ga", "4a", 0, 0.3022, 0.6146], ["S", "4a", 0, 0.2798, 0.2744], ["S", "4a", 0, 0.4553, 0.7572], ["S", "8b", 0.1608, 0.028, 0.2877], ["S", "8b", 0.1639, 0.2353, 0.7826]], "relaxed_in": "r²SCAN+rVV10", "starting_structure": "a calculated one from the Alexandria database"}, "ground_state": {"method": "r²SCAN+rVV10", "program": "our DFT code", "energy_above_hull_meV_per_atom": 34, "magnetic_order": "none"}, "notes_on_the_results": {"notes": ["VASP then ran HSE06 on seven of the defect's structures and on the perfect cell, with the atoms held. Those are the states that were stable in r²SCAN or might become so, and the hybrid hasn't tested any other charge. The valence-band top is the perfect cell's highest level, moved by r²SCAN's step from its k-point to the true top, and the gap of 2.1 eV is HSE06's by our DFT code. These values leave out spin–orbit coupling, which narrows the ground state's gap by 0.51 eV.", "As the Fermi level rises through the gap, the defect's charge goes from +3 to +1, then −1, then −3. (+3/+1) lies 1.08 eV above the valence-band top and 1.06 eV below the conduction-band bottom. It takes more than one electron at once (negative U), and there the charge +2 lies 0.46 eV higher. (+1/−1) lies 1.18 eV above the valence-band top and 0.96 eV below the conduction-band bottom. It takes more than one electron at once (negative U), and there the charge 0 lies 0.88 eV higher. (−1/−3) lies 1.37 eV above the valence-band top and 0.77 eV below the conduction-band bottom. It takes more than one electron at once (negative U), and there the charge −2 lies 0.58 eV higher.", "Counting from the valence-band top, the study from r²SCAN+rVV10's energies, in the same gap, has (+3/+1) at 1.00 eV; (+1/−1) at 1.14 eV; (−1/−3) at 1.25 eV.", "At a charge of −3, its 4 nearest S (at first 2.24 to 2.30 Å away) move by under 0.05 Å on average. At a charge of −1, its 4 nearest S (at first 2.24 to 2.30 Å away) move by up to 0.7 Å outwards and 0.2 Å inwards, and two S have formed a bond of 2.10 Å. At a charge of +1, one S atom nearby moves 2.3 Å, into the empty site, and then has 2 S at 2.06 Å. At a charge of +3, one S atom nearby moves 1.9 Å towards the site, and then has 2 S at 2.05 Å, while one other S atom moves 1.8 Å towards the site, and 4 atoms have between them formed 3 S–S bonds of 2.05 Å.", "The study in r²SCAN has these doubts, which the hybrid hasn't tested. With the Fermi level at the valence-band top, S on Ga's site and a distant vacancy of S together cost 1.5 eV less, so there this vacancy may turn into such a pair."], "on_the_method": {"known_error": "This sort of defect wasn't checked systematically, but donors' levels deeper than 0.1 eV were 0.3 eV from measured ones on average, and anion vacancies' 0.5 eV."}}, "run_times": {"this_property": ["Our DFT code, r²SCAN single point, 2 runs (20 atoms): 16 s (24 k-points) and 53 s (90 k-points) on 4 vCPUs (AMD EPYC).", "Our DFT code, r²SCAN single point with band energies, 2 runs (20 atoms, 24 k-points): 20 s (bands at 36 k-points) and 21 s (bands at 50 k-points) on 16 vCPUs (AMD EPYC).", "Our DFT code, r²SCAN single point with band energies (20 atoms, 24 k-points, bands at 7 k-points): 23 s on 4 vCPUs (AMD EPYC).", "Our DFT code, HSE06 single point with band energies (20 atoms, 36 k-points, bands at 6 k-points): 2.6 min on 32 vCPUs (Intel Xeon).", "Our DFT code, r²SCAN single point with band energies (20 atoms, 54 k-points, bands at 4 k-points): 37 s on 4 vCPUs (Intel Xeon).", "Our DFT code, r²SCAN DFPT Γ-point phonons, permittivity and Born charges with their ground state (20 atoms, 36 k-points, further k-points of its own for the field's response): 2.5 min on 16 vCPUs (Intel Xeon).", "Our DFT code, r²SCAN DFPT Γ-point phonons with their ground state (20 atoms, 120 k-points): 8.0 min on 16 vCPUs (Intel Xeon).", "pydefect, finite-size charge corrections, 56 runs: 1 to 3 s each on 4 vCPUs, summing to 1.8 min.", "Its runs, timed or not, include those on the perfect crystal, and the semilocal search for the defect's structures."]}}